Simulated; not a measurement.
{"formula": "SrNi2Al", "space_group": "P6_3/mmc", "property": "orbital make-up of the electronic states", "method": {"name": "r²SCAN, with Löwdin's projections of the states", "program": "our DFT code", "known_error": "In our tests on 61 crystals, our DFT code and VASP agreed within 0.05 eV on a centre and 1 point on a share nine times in ten, but another choice of orbitals often changes a share by 10 to 60% of itself, and typically moves a centre by 0.1 eV, or by 0.3 for an early metal's d and 0.7 for a metal's p."}, "notes": ["Our DFT code projects the states on free atoms' orbitals, made orthogonal by Löwdin's method, and our own script averages over energy, so counts and shares are approximate.", "A shell's centre is the mean energy of the middle 80% of its filled states, over all its element's atoms, and its marks are the means around their 10% and 90% points. Its count includes its share of the bonds, so a formally empty shell has one too.", "Energies are from the Fermi level, and states are counted down to −12 eV, or −17 for Al 3p. A shell may have gaps between its marks, so its centre is a mean and needn't be a level. Weight in a distant band can pull a mark far out, and the centre too.", "Densities of states are of both spins, and are converged to about 5%, except beside narrow peaks and in dips. Those at the Fermi level are averaged over about 0.1 eV, so beside a steep edge they take in its tail.", "The rest of the states lies in shells that aren't named, such as most elements' outer s, or in no orbital, as between the atoms. Most metals' empty p shells aren't projected on, so their neighbours' counts and shares take in part of that weight.", "The empty d shell of Sr is projected on for the shares, and not for the counts.", "The d shell of Sr is wide enough to take in part of the neighbours' states, so its weight at the Fermi level can be too high."], "values": {"filled_shells": {"Ni 3d": {"electrons_per_atom": 9.0, "centre_eV": -1.72, "lower_mark_eV": -3.0, "upper_mark_eV": -0.7}, "Al 3p": {"electrons_per_atom": 2.7, "centre_eV": -2.68, "lower_mark_eV": -4.8, "upper_mark_eV": -0.6}}, "states_at_the_fermi_level_per_eV_per_atom": 0.57, "mean_states_per_eV_per_atom_in_ranges_from_the_fermi_level": {"−1.5 to 0 eV": 1.34, "−0.3 to 0 eV": 0.6, "0 to 0.3 eV": 0.58, "0 to 1.5 eV": 0.55}, "shares_at_the_fermi_level_percent": {"Ni 3d": 49, "Al 3p": 22, "Sr 4d": 14, "the rest": 16}, "states_at_the_fermi_level_per_eV_per_atom_of_its_element": {"Sr 4d": 0.31, "Ni 3d": 0.56, "Al 3p": 0.51}}, "structure": {"cell": {"a": 4.151, "c": 10.576}, "sites": [["Sr", "2c", "1/3", "2/3", 0.25], ["Ni", "4f", "1/3", "2/3", 0.5288], ["Al", "2a", 0, 0, 0]], "relaxed_in": "r²SCAN", "starting_structure": "a calculated one from the Alexandria database"}, "ground_state": {"method": "r²SCAN", "program": "our DFT code", "energy_above_hull_meV_per_atom": 66, "magnetic_order": "none"}, "notes_on_the_results": {"notes": ["Within 1.5 eV of the Fermi level the density of states, per eV and atom and averaged over about 0.1 eV, is highest (3.07) at the lower end of that range. Within 1.5 eV of the Fermi level it is lowest (0.41) at +1.05 eV."]}, "run_times": {"this_property": ["Our DFT code, r²SCAN single point with density of states, 2 runs (8 atoms, 400 k-points, 2,268-point k-mesh for the density of states): 37 to 46 s each on 4 vCPUs (Intel Xeon).", "Of these, the runs added for the analysis of the shells (methods run: r²SCAN) used 2.5 vCPU-minutes.", "Of these, the runs added for the analysis of the Fermi level (methods run: r²SCAN) used 3.1 vCPU-minutes.", "A calculation may also rest on runs that weren't added for it."]}}